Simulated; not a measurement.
{"formula": "AlGeSe", "space_group": "R-3m", "property": "orbital make-up of the electronic states", "method": {"name": "r²SCAN+rVV10, with Löwdin's projections of the states", "program": "our DFT code", "known_error": "In our tests on 61 crystals, our DFT code and VASP agreed within 0.05 eV on a centre and 1 point on a share nine times in ten, but another choice of orbitals often changes a share by 10 to 60% of itself, and typically moves a centre by 0.1 eV, or by 0.3 for an early metal's d and 0.7 for a metal's p."}, "notes": ["Our DFT code projects the states on free atoms' orbitals, made orthogonal by Löwdin's method, and our own script averages over energy, so counts and shares are approximate.", "A shell's centre is the mean energy of the middle 80% of its filled states, over all its element's atoms, and its marks are the means around their 10% and 90% points. Its count includes its share of the bonds, so a formally empty shell has one too.", "Energies are from the valence-band top, and states are counted down to −17 eV. A shell may have gaps between its marks, so its centre is a mean and needn't be a level. Weight in a distant band can pull a mark far out, and the centre too.", "The shares of the highest filled and the lowest empty state are means over any states that are degenerate with them. Those within 0.3 eV can differ, since a flatter band nearby can outweigh that state.", "The rest of the states lies in shells that aren't named, such as most elements' outer s, or in no orbital, as between the atoms.", "These states are calculated without spin–orbit coupling, which would split Se 4p."], "caution": "The crystal's structure or ground state is in some doubt; see the notes after the results.", "structure": {"cell": {"a": 3.859, "c": 33.795}, "sites": [["Al", "6c", 0, 0, 0.2522], ["Ge", "6c", 0, 0, 0.18], ["Se", "6c", 0, 0, 0.3827]], "relaxed_in": "r²SCAN+rVV10", "starting_structure": "a calculated one, made by putting other elements into a structure from the Materials Project or the Crystallography Open Database and relaxing it with the learned potential PET-OMat"}, "values": {"filled_shells": {"Al 3p": {"electrons_per_atom": 1.6, "centre_eV": null, "lower_mark_eV": null, "upper_mark_eV": -2.4}, "Ge 4s": {"electrons_per_atom": 1.2, "centre_eV": -8.99, "lower_mark_eV": -11.6, "upper_mark_eV": -4.9}, "Ge 4p": {"electrons_per_atom": 2.9, "centre_eV": -3.22, "lower_mark_eV": null, "upper_mark_eV": -1.0}, "Se 4p": {"electrons_per_atom": 4.6, "centre_eV": -4.2, "lower_mark_eV": -6.7, "upper_mark_eV": -2.5}}, "shares_within_0.3_eV_of_the_valence_band_top_percent": {"Ge 4p": 93, "Al 3p": 3, "Se 4p": 2, "the rest": 1}, "shares_within_0.3_eV_of_the_conduction_band_bottom_percent": {"Al 3p": 49, "Se 4p": 11, "Ge 4s": 8, "Ge 4p": 5, "the rest": 26}, "shares_of_the_highest_filled_state_percent": {"Ge 4p": 95, "Al 3p": 3, "Se 4p": 1, "the rest": 1}, "shares_of_the_lowest_empty_state_percent": {"Al 3p": 53, "Se 4p": 9, "Ge 4s": 8, "Ge 4p": 4, "the rest": 24}}, "ground_state": {"method": "r²SCAN+rVV10", "program": "our DFT code", "energy_above_hull_meV_per_atom": 12, "magnetic_order": "none"}, "notes_on_the_results": {"notes": ["Part of Al 3p lies far down, among the s bands, which pull its lower mark down to −14.4 eV, and can pull its centre too, which comes out at −6.17 eV, so neither is given as a value.", "Part of Ge 4p lies far down, among the s bands, which pull its lower mark down to −8.3 eV, so that isn't given as a value.", "The remaining notes are on the crystal's structure and ground state.", "At its size, the gap in r²SCAN+rVV10 is typically 20 to 40% too narrow, by our tests, and can be under half the real one."]}, "run_times": {"this_property": ["Our DFT code, r²SCAN+rVV10 single point with density of states (6 atoms, 8×8×8 k-mesh, 17×17×17 k-mesh for the density of states): 15 s on 16 vCPUs (AMD EPYC)."]}}